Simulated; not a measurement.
{"formula": "BaGa2Se2S2", "space_group": "Cccm", "property": "orbital make-up of the electronic states", "method": {"name": "r²SCAN+rVV10, with Löwdin's projections of the states", "program": "our DFT code", "known_error": "In our tests on 61 crystals, our DFT code and VASP agreed within 0.05 eV on a centre and 1 point on a share nine times in ten, but another choice of orbitals often changes a share by 10 to 60% of itself, and typically moves a centre by 0.1 eV, or by 0.3 for an early metal's d and 0.7 for a metal's p."}, "notes": ["Our DFT code projects the states on free atoms' orbitals, made orthogonal by Löwdin's method, and our own script averages over energy, so counts and shares are approximate.", "A shell's centre is the mean energy of the middle 80% of its filled states, over all its element's atoms, and its marks are the means around their 10% and 90% points. Its count includes its share of the bonds, so a formally empty shell has one too.", "Energies are from the valence-band top, and states are counted down to −17 eV. A shell may have gaps between its marks, so its centre is a mean and needn't be a level. Weight in a distant band can pull a mark far out, and the centre too.", "The shares of the highest filled and the lowest empty state are means over any states that are degenerate with them. Those within 0.3 eV can differ, since a flatter band nearby can outweigh that state.", "The rest of the states lies in shells that aren't named, such as most elements' outer s, or in no orbital, as between the atoms. Most metals' empty p shells aren't projected on, so their neighbours' counts and shares take in part of that weight.", "The empty d shell of Ba is projected on for the shares, and not for the counts.", "The d shell of Ba is wide enough to take in part of the neighbours' states, so its weight in the filled states can be too high.", "These states are calculated without spin–orbit coupling, which would split Ba 5p and Se 4p.", "The remaining notes are on the crystal's structure and ground state.", "The gap in r²SCAN+rVV10 is typically 20 to 30% too narrow, by our tests."], "values": {"filled_shells": {"Ba 5p": {"electrons_per_atom": 6.0, "centre_eV": -12.03, "lower_mark_eV": -12.7, "upper_mark_eV": -11.2}, "Ga 4s": {"electrons_per_atom": 1.0, "centre_eV": -6.8, "lower_mark_eV": -13.2, "upper_mark_eV": -4.1}, "Ga 4p": {"electrons_per_atom": 1.7, "centre_eV": null, "lower_mark_eV": null, "upper_mark_eV": -1.5}, "Se 4p": {"electrons_per_atom": 4.7, "centre_eV": -1.7, "lower_mark_eV": -4.6, "upper_mark_eV": -0.5}, "S 3p": {"electrons_per_atom": 4.8, "centre_eV": -1.97, "lower_mark_eV": -4.8, "upper_mark_eV": -0.6}}, "shares_within_0.3_eV_of_the_valence_band_top_percent": {"Se 4p": 54, "S 3p": 40, "Ga 4p": 2, "Ba 5d": 1, "the rest": 3}, "shares_within_0.3_eV_of_the_conduction_band_bottom_percent": {"Ga 4s": 42, "Ba 5d": 27, "S 3p": 13, "Se 4p": 12, "Ga 4p": 1, "the rest": 5}, "shares_of_the_highest_filled_state_percent": {"Se 4p": 52, "S 3p": 45, "Ga 4p": 1, "the rest": 2}, "shares_of_the_lowest_empty_state_percent": {"Ga 4s": 43, "Ba 5d": 28, "S 3p": 13, "Se 4p": 11, "the rest": 5}}, "structure": {"cell": {"a": 6.145, "b": 11.006, "c": 11.214}, "sites": [["Ba", "4a", 0, 0, 0.25], ["Ga", "8l", 0.0077, 0.2567, 0], ["Se", "8l", 0.2431, 0.9156, 0], ["S", "8k", 0.25, 0.25, 0.1556]], "relaxed_in": "r²SCAN+rVV10", "starting_structure": "a calculated one, made by putting other elements into a structure from the Materials Project or the Crystallography Open Database and relaxing it with the learned potential PET-OMat"}, "ground_state": {"method": "r²SCAN+rVV10", "program": "our DFT code", "energy_above_hull_meV_per_atom": 11, "magnetic_order": "none"}, "notes_on_the_results": {"notes": ["Part of Ga 4p lies far down, among the s bands, which pull its lower mark down to −12.7 eV, and can pull its centre too, which comes out at −5.73 eV, so neither is given as a value.", "The highest energy at which Ba 5p holds most of the states is −11.66 eV, with no empty range between that and the next filled states."]}, "run_times": {"this_property": ["Our DFT code, r²SCAN+rVV10 single point with density of states, 2 runs (14 atoms, 75 k-points, 605-point k-mesh for the density of states): 31 to 35 s each on 16 vCPUs (AMD EPYC).", "Of these, the runs added for the analysis of the shells (methods run: r²SCAN+rVV10) used 8.3 vCPU-minutes.", "Of these, the runs added for the analysis of the band edges (methods run: r²SCAN+rVV10) used 9.3 vCPU-minutes.", "A calculation may also rest on runs that weren't added for it."]}}